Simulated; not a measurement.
{"formula": "CuCl", "space_group": "F-43m", "property": "Pockels effect", "method": {"name": "r²SCAN perturbation theory for χ⁽²⁾, the Raman tensors, the Born charges and the vibrations at Γ, in a clamped cell at 0 K and at low optical frequency", "program": "The DFT code, with our own scripts for combining those by Veithen, Gonze and Ghosez's formula", "known_error": "In our only test against measurement of such a halide of Cu, CuCl's r had the wrong sign."}, "notes": ["Copper's filled 3d levels lie too high in r²SCAN, which often makes the gap far too narrow, so the electrons' response may be several times too large.", "A direction in square brackets is a lattice vector's.", "The remaining notes are on the crystal's structure and ground state.", "Another structure of this formula, one from Alexandria in space group I4/m, lies 24 meV per atom below the crystal.", "A real form can lie above another if it is made at high pressure or temperature. DFT can also misrank two forms, as r²SCAN puts rutile above anatase, and hcp Co above bcc.", "r²SCAN binds monovalent Cu in halides too weakly against divalent Cu and the metal, by 0.3 to 0.5 eV for each Cu atom in our tests against measurement. So it makes the real CuCl, CuBr and CuI unstable, and halides with less Cu too stable.", "r²SCAN puts Cu's and Ag's filled d levels too high, so such a compound's gap is typically 1 to 2 eV too narrow, and can close."], "values": {"largest_r_pm_per_V": null, "largest_n3r_pm_per_V": null, "largest_n3r_over_the_permittivity_along_the_field_pm_per_V": null}, "structure": {"cell": {"a": 5.357}, "sites": [["Cu", "4a", 0, 0, 0], ["Cl", "4c", 0.25, 0.25, 0.25]], "relaxed_in": "r²SCAN", "starting_structure": "a measured one from the Crystallography Open Database"}, "ground_state": {"method": "r²SCAN", "program": "dft", "energy_above_hull_meV_per_atom": 53, "magnetic_order": "none"}, "notes_on_the_results": {"notes": ["This run failed a check, so its figures are only in these notes, as calculated, and aren't given as values. The crystal has Cu with Cl or Br, and its gap in r²SCAN is under 2 eV. In our tests r²SCAN made the susceptibilities of CuCl and CuBr a quarter larger than HSE06 did, which by Miller's rule doubles χ⁽²⁾.", "The electrons' response keeps r²SCAN's own gap, which is about 1.0 eV on its k-mesh, though a mesh can miss the band edges. The cell is clamped, as above its acoustic resonances, so the part that a piezoelectric strain adds is left out.", "r in pm/V, with its electrons' and its ions' parts in brackets, and x, y and z along a, b and c: r₄₁ = +4.43 (+7.92, −3.49), and symmetry gives the rest.", "The largest coefficient for any polarisation of the light and direction of the field is 5.12 pm/V, for light polarised along [111] and a field along [111]. The clamped permittivity along that field is 6.95.", "Of that coefficient, taken as positive, the electrons give +9.15 pm/V and the ions −4.03. The ions' largest part comes from the vibration at 156 cm⁻¹ (−4.03 pm/V, with its kinetic energy 64% on Cl and 36% on Cu).", "The electrons' refractive index n at low frequency is 2.120. A field E changes the refractive index n by −n³rE/2.", "The product n³r reaches 48.7 pm/V, for about the same light and field as r.", "The ratio of n³r to the clamped permittivity along the field reaches 7.01 pm/V, for about the same light and field as r."]}, "run_times": {"this_property": ["r²SCAN DFPT Raman tensors and χ⁽²⁾ with their ground state (2 atoms, 6×6×6 k-mesh, 11×11×11 k-mesh for the density and further k-points of its own for the field's response): 33 s on 16 vCPUs (Intel Xeon).", "r²SCAN DFPT Γ-point phonons, permittivity and Born charges with their ground state (2 atoms, 8×8×8 k-mesh, further k-points of its own for the field's response): 7 s on 4 vCPUs (Intel Xeon).", "Together these used 9.3 vCPU-minutes."]}}